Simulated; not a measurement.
{"formula": "TlNpO2(CO3)", "space_group": "P6_3/mmc", "property": "magnetic ground state among collinear orders", "method": {"name": "r²SCAN+U (U = 1 eV on Np)", "program": "dft", "known_error": "Our tests don't give its error for the magnetic order of a compound of Np or Pu, and it can choose the wrong order, or give one to a crystal that really has none."}, "notes": ["The moments are spins alone, and a site's is that within a sphere whose radius is about 0.4 of its atom's shortest bond.", "A label such as O1 counts that element's sites, in the structure's order.", "The values with spin–orbit coupling rest on a further run, with no atom moved and the spins started along c. All the others leave it out. A small change in an actinide's spin doesn't show that the coupling matters little.", "The moments on neptunium are the spins alone, without the orbital moment, which opposes the spin and is usually as large or larger. The real moments on neptunium, and their order, may be quite different, or they may vanish."], "caution": "Some of these results are doubtful; see the notes after them.", "structure": {"cell": {"a": 5.126, "c": 10.746}, "sites": [["Tl", "2a", 0, 0, 0], ["Np", "2c", "1/3", "2/3", 0.25], ["C", "2d", "1/3", "2/3", 0.75], ["O", "4f", "1/3", "2/3", 0.0806], ["O", "6h", 0.8113, 0.6226, 0.25]], "relaxed_in": "r²SCAN+U (U = 1 eV on Np)", "starting_structure": "a guess, made by putting other elements into another crystal's structure, and relaxing or resizing it with learned potentials"}, "values": {"magnetic_order": "antiferromagnetic", "kind_of_order_is_decided_in_this_method": false, "net_moment_μB_per_formula_unit": 0.0, "site_moments_μB": {"Np": [1.56, -1.56], "O1": [0.08, -0.08]}, "with_spin_orbit": {"sizes_of_spin_moments_μB": {"Np": 1.5}}, "without_it_on_the_same_k_points": {"sizes_of_spin_moments_μB": {"Np": 1.56}}, "list_of_orders": [{"order": "spins opposed in 2/3 of the Np–Np pairs at 5.13 Å and half at 6.13 Å", "energy_meV_per_magnetic_atom": -0.2}, {"order": "spins opposed in 2/3 of the Np–Np pairs at 5.13 Å and 1/3 at 6.13 Å", "energy_meV_per_magnetic_atom": -0.2}, {"order": "spins opposed in 2/3 of the Np–Np pairs at 5.13 Å and 2/3 at 6.13 Å", "energy_meV_per_magnetic_atom": -0.2}, {"order": "the ground state's order (spins opposed in none of the Np–Np pairs at 5.13 Å and all at 6.13 Å)", "energy_meV_per_magnetic_atom": -0.1}, {"order": "parallel spins", "energy_meV_per_magnetic_atom": 0}]}, "ground_state": {"method": "r²SCAN+U", "program": "dft", "energy_above_hull_meV_per_atom": 0}, "notes_on_the_results": {"notes": ["By their coarse meshes of k-points, the list's energies can be several meV off.", "The lowest orders that were compared lie within 1 meV per magnetic atom of each other, so in this method the crystal would order only below about 10 K, if at all, unless other pairs of spins couple more strongly.", "The magnetic order is undecided, since the lowest states are too close to rank with confidence. One of them has a net moment of 2.0 μB per formula unit, and the values are for another. Spins are parallel out to 5.13 Å, and opposed in all of the Np–Np pairs at 6.13 Å and in all at 7.99 Å. The spins form alternating (001) layers, 5.4 Å apart.", "This is the lowest state found from ten collinear starts. The list's distances and energies, per Np, are from rougher runs with fewer k-points, on the structure relaxed from parallel spins. With the full k-points, and relaxed only where that promised a gain, this state lies 0.1 meV per Np below parallel spins. Relaxing this order promised next to no gain, so its structure is the one to which the parallel start relaxed. The order that is lowest in the list has no final run to set against this one, so the pattern of the opposed spins is in doubt. In the rougher runs, an opposed order at −0.2 meV per Np has a gap in r²SCAN+U that is 0.14 eV wider than parallel spins'. The list leaves out further states, from 0.0 up.", "An order of the f orbitals shifts atoms by up to 0.06 Å, which is averaged out in the structure that is given.", "The electrons with a U may settle in several states, and this is the lowest that a search found in this cell. The orbitals with a U have less symmetry than the starting structure, and the atoms were free to follow. A run that starts from free atoms' orbitals, with high parallel spins, ends instead in another insulating state. That lies 65 meV per atom above the lowest state that a search of the orbitals finds, with both on a starting guess that a learned potential had relaxed and DFT hadn't."]}}